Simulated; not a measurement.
{"formula": "Rb3PS4", "space_group": "Pnma", "property": "dielectric response", "method": {"name": "r²SCAN perturbation theory for the field, and r²SCAN+rVV10 finite displacements for the vibrations, at 0 K", "program": "dft", "known_error": "In our tests against measurements, in r²SCAN, electronic permittivities of main-group and closed-shell compounds were typically 4% too high (65 crystals), and static ones under 20 were 4% off (85, mostly measured at room temperature)."}, "notes": ["The indices and the reflectance, at normal incidence, hold well below the gap and above the vibrations, and the polarisability is by Clausius and Mossotti's relation. A single permittivity is a mean over directions, and the single index and the reflectance follow from the mean electronic permittivity. The principal indices are listed lowest first, and the birefringence is their spread.", "Tensors have x along a and y in the plane of a and b, and a Born tensor is that of the atom at its site's listed position, with a row for each direction of the field. An element's sites are numbered in the structure's order.", "The listed frequencies are harmonic, at Γ and transverse, with each degenerate set given once. Stability away from Γ wasn't calculated.", "The remaining notes are on the crystal's structure and ground state.", "The gap in r²SCAN+rVV10 is typically 20 to 30% too narrow, by our tests."], "caution": "The crystal's structure or ground state is in some doubt; see the notes after the results.", "values": {"static_permittivity": 7.01, "electronic_permittivity": 3.38, "ionic_permittivity": 3.63, "refractive_index": 1.84, "principal_refractive_indices": [1.832, 1.838, 1.843], "birefringence": 0.011, "reflectance_below_the_gap": 0.087, "electronic_polarisability_Å3_per_formula_unit": 24.5, "static_permittivity_tensor": [[6.18, 0, 0], [0, 8.28, 0], [0, 0, 6.57]], "electronic_permittivity_tensor": [[3.38, 0, 0], [0, 3.4, 0], [0, 0, 3.36]], "born_charges_e": [{"site": "Rb1", "mean": 1.34, "tensor": [[1.43, 0, 0.01], [0, 1.1, 0], [-0.05, 0, 1.48]]}, {"site": "Rb2", "mean": 1.16, "tensor": [[1.12, -0.14, -0.03], [-0.02, 1.26, -0.03], [-0.09, -0.07, 1.08]]}, {"site": "P", "mean": 2.62, "tensor": [[2.51, 0, 0], [0, 2.75, 0], [-0.05, 0, 2.6]]}, {"site": "S1", "mean": -1.6, "tensor": [[-2.29, 0, -0.49], [0, -1.19, 0], [-0.41, 0, -1.31]]}, {"site": "S2", "mean": -1.55, "tensor": [[-1.04, 0, 0.06], [0, -1.11, 0], [0.07, 0, -2.49]]}, {"site": "S3", "mean": -1.56, "tensor": [[-1.43, -0.48, -0.24], [-0.56, -2.04, -0.37], [-0.22, -0.35, -1.22]]}], "infrared_active_frequencies_cm-1": [44, 47, 52, 59, 64, 66, 71, 71, 80, 88, 92, 101, 106, 106, 110, 116, 120, 137, 139, 139, 199, 201, 207, 264, 265, 266, 267, 271, 420, 420, 530, 537, 542, 542, 551], "permittivity_that_each_adds": [0.83, 0.1, 0.02, 0.01, 0.09, 0.03, 0.01, 0.13, 0.0, 0.25, 0.11, 0.09, 0.0, 0.55, 0.09, 0.54, 0.0, 0.27, 0.06, 0.05, 0.0, 0.0, 0.0, 0.01, 0.0, 0.0, 0.01, 0.02, 0.0, 0.0, 0.09, 0.04, 0.12, 0.07, 0.02], "other_optical_frequencies_cm-1": [23, 30, 36, 49, 51, 51, 52, 54, 57, 60, 63, 66, 68, 72, 72, 73, 74, 77, 79, 82, 84, 87, 89, 90, 97, 106, 108, 112, 113, 117, 118, 120, 126, 132, 134, 140, 140, 200, 201, 207, 208, 210, 265, 265, 267, 270, 271, 272, 275, 420, 421, 529, 537, 541, 545, 555, 557, 563], "highest_polar_longitudinal_frequency_cm-1": 571}, "structure": {"cell": {"a": 9.243, "b": 10.911, "c": 9.225}, "sites": [["Rb", "4c", 0.1547, 0.25, 0.0912], ["Rb", "8d", 0.0401, 0.5401, 0.2949], ["P", "4c", 0.223, 0.25, 0.5207], ["S", "4c", 0.0184, 0.25, 0.4318], ["S", "4c", 0.2096, 0.25, 0.7422], ["S", "8d", 0.1709, 0.5948, 0.9551]], "relaxed_in": "r²SCAN+rVV10", "starting_structure": "a measured one from the Crystallography Open Database"}, "ground_state": {"method": "r²SCAN+rVV10", "program": "dft", "energy_above_hull_meV_per_atom": 0, "magnetic_order": "none"}, "notes_on_the_results": {"notes": ["Of the 3.63 that the ions add to the mean permittivity, 0.83 comes from the vibration at 44 cm⁻¹ (kinetic energy 84% Rb and 13% S), 0.55 from that at 106 cm⁻¹ (47% Rb and 44% S) and 0.54 from that at 116 cm⁻¹ (50% S, 39% Rb and 12% P). The polar vibrations' mean frequency, weighted by what each adds and taken over inverse squares, is 72 cm⁻¹.", "The lowest optical vibration's kinetic energy is 82% Rb and 16% S, and the highest one's 63% P and 37% S.", "The structure's symmetry forbids piezoelectricity.", "The remaining notes are on the crystal's structure and ground state.", "Learned potentials relaxed some other structures of this formula and put them higher, and DFT didn't calculate them, so one may still be lower."]}, "run_times": {"this_property": ["r²SCAN+rVV10 finite-difference Γ-point phonons with their ground state (32 atoms, 3×3×3 k-mesh): 5.6 min on 16 vCPUs (AMD EPYC).", "r²SCAN DFPT permittivity and Born charges with their ground state (32 atoms, 3×3×3 k-mesh, further k-points of its own for the field's response): 43 s on 16 vCPUs (AMD EPYC).", "Together these used 1.7 vCPU-hours."]}}